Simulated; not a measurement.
{"formula": "ZnS", "space_group": "P3m1", "property": "surface energy and band edges", "of": {"face": "(1 1 -2 1)", "terminations": ["ZnS, with ZnS at 0.19 Å beneath it as cut", "ZnS, with ZnS at 0.19 Å beneath it as cut"], "pattern": "1 of 2 that end so"}, "method": {"name": "r²SCAN on a slab", "program": "dft"}, "notes": ["The cut breaks 10.2 Zn–S (2.33 Å) bonds per nm², for the two new faces together.", "The slab's two sides end in the same planes, but their atoms may lie differently, so its energy and stress are their means, and any pair of numbers has one for each.", "The slab is bare and stoichiometric. A learned potential (PET-OMat) chose its cut.", "The remaining notes are on the crystal's structure and ground state.", "The gap in r²SCAN is typically 20 to 30% too narrow, by our tests."], "caution": "Some of these results are doubtful; see the notes after them.", "values": {"mean_surface_energy_J_per_m2": null, "ionisation_energy_eV": null, "electron_affinity_eV": null}, "structure": {"cell": {"a": 3.81, "c": 31.133}, "sites": [["Zn", "1a", 0, 0, 0], ["Zn", "1a", 0, 0, 0.2002], ["Zn", "1a", 0, 0, 0.4004], ["Zn", "1a", 0, 0, 0.7002], ["Zn", "1b", "1/3", "2/3", 0.1001], ["Zn", "1b", "1/3", "2/3", 0.5003], ["Zn", "1b", "1/3", "2/3", 0.8001], ["Zn", "1c", "2/3", "1/3", 0.3003], ["Zn", "1c", "2/3", "1/3", 0.6002], ["Zn", "1c", "2/3", "1/3", 0.9001], ["S", "1a", 0, 0, 0.0749], ["S", "1a", 0, 0, 0.2751], ["S", "1a", 0, 0, 0.4753], ["S", "1a", 0, 0, 0.7751], ["S", "1b", "1/3", "2/3", 0.1752], ["S", "1b", "1/3", "2/3", 0.5752], ["S", "1b", "1/3", "2/3", 0.8751], ["S", "1c", "2/3", "1/3", 0.3753], ["S", "1c", "2/3", "1/3", 0.6752], ["S", "1c", "2/3", "1/3", 0.975]], "relaxed_in": "r²SCAN", "starting_structure": "a calculated one from the Materials Project", "slab": {"atoms": 180, "thickness_A": 17.1, "surface_cell": {"a": 6.6, "b": 31.36, "gamma": 84.0}}}, "ground_state": {"method": "r²SCAN", "program": "dft", "energy_above_hull_meV_per_atom": 0, "magnetic_order": "none"}, "notes_on_the_results": {"notes": ["As cut, the slab has an electric field inside, from a polar cut or from charge that passes between its sides, and it wasn't relaxed. Another termination of this face needn't have one. Such a field tilts a slab's levels, and makes its energy depend on its thickness. So its figures are unreliable, and none is given as a value."], "on_the_method": {"known_error": "None applies, since it gives no value."}}, "run_times": {"this_property": ["The learned potential PET-OMat, first guess at the structure, which DFT may not use (20 atoms): 9 s on 4 vCPUs (AMD EPYC).", "The learned potential PET-OMat, screening and relaxations of candidate slabs, 6 runs: from 77 s (at most 128 atoms, 1 face) to 4.7 min (at most 200 atoms, 3 faces) on 16 vCPUs (AMD EPYC), summing to 13 min.", "r²SCAN relaxation in a fixed cell, 2 runs (3 k-points, cell with vacuum): 54 s (120 atoms, 3 steps) and 2.0 min (180 atoms, 4 steps) on 16 vCPUs (AMD EPYC).", "r²SCAN single point, 23 runs: from 11 s (20 atoms, 52 k-points) to 21 min (180 atoms, 18 k-points, cell with vacuum) on 16 vCPUs (AMD EPYC), summing to 2.7 h.", "r²SCAN single point, 3 runs (20 atoms): from 23 s to 37 s (both of those: 52 k-points) on 4 vCPUs (AMD EPYC), summing to 89 s.", "r²SCAN single point with band energies (180 atoms, 4 k-points, bands at 11 k-points, cell with vacuum): 8.1 min on 16 vCPUs (AMD EPYC).", "r²SCAN single point with band energies (20 atoms, 36 k-points, bands at 1 k-point): 11 s on 4 vCPUs (AMD EPYC).", "HSE06 single point (20 atoms, 36 k-points): 28 s on 16 vCPUs (AMD EPYC).", "HSE06 single point (120 atoms, 2 k-points, cell with vacuum): 5.0 min on 16 vCPUs (AMD EPYC).", "Together these used 51 vCPU-hours.", "These runs were for 8 cuts of its faces together."]}}